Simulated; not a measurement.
{"formula": "RbLi4Ag3Cl12", "space_group": "Im-3", "property": "band gap", "method": {"name": "HSE06, without phonons or spin–orbit coupling", "program": "dft", "known_error": "In our tests HSE06 and r²SCAN disagreed on which magnets are half-metals, as on Co₂MnSi and Co₂FeSi, and we have no test of one spin's gap against measurement."}, "notes": ["HSE06 exaggerates a metal's splitting of the spins, and can make a half-metal of one that really has no such gap, or no moments.", "The calculation keeps the crystal's symmetry, so it could miss a gap that needs orbitals or charges to order, or atoms to pair.", "The remaining notes are on the crystal's structure and ground state.", "Without a U, r²SCAN can turn an insulating oxide or halide with moments into a metal.", "r²SCAN can give a metal moments that are too large, or that the real one lacks, and can choose the wrong order."], "caution": "The crystal's structure or ground state is in some doubt; see the notes after the results.", "values": {"band_gap_eV": 0.0, "gap_of_one_spin_eV": 2.28, "sizes_of_the_largest_moments_within_atomic_spheres_μB": {"Ag": 0.29}}, "structure": {"cell": {"a": 9.529}, "sites": [["Rb", "2a", 0, 0, 0], ["Li", "8c", 0.25, 0.25, 0.25], ["Ag", "6b", 0, 0.5, 0.5], ["Cl", "24g", 0, 0.1756, 0.317]], "relaxed_in": "r²SCAN", "starting_structure": "a calculated one from the Alexandria database"}, "ground_state": {"method": "r²SCAN", "program": "dft", "energy_above_hull_meV_per_atom": 24, "band_gap_eV": 0.0, "magnetic_order": "ferromagnetic", "kind_of_order_is_decided_in_this_method": false}, "notes_on_the_results": {"notes": ["It is a half-metal in HSE06: the minority spin has a gap of 2.28 eV, with the Fermi level about 1.1 eV above the gap's lower edge.", "In r²SCAN it is a half-metal too.", "The remaining notes are on the crystal's structure and ground state.", "The magnetic order is undecided, since the lowest states are too close to rank with confidence.", "The ground state's Fermi level lies less than 0.1 eV above a gap of about 0.9 eV, with 2 electrons between them for every 20 atoms, and less than 0.1 eV below a gap of about 0.4 eV, with 1 hole between them for every 20 atoms."]}, "run_times": {"this_property": ["HSE06 single point with band energies (20 atoms, 32 k-points, bands at 3 k-points, spin-polarised): 89 s on 16 vCPUs (Intel Xeon).", "PBEsol+U single point (20 atoms, 2×2×2 k-mesh, spin-polarised): 13 s on 4 vCPUs (Intel Xeon).", "HSE06 single point (20 atoms, 32 k-points, spin-polarised): 69 s on 16 vCPUs (Intel Xeon).", "Together these used 43 vCPU-minutes."]}}